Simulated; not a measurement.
{"formula": "PbSO4", "space_group": "Pnma", "property": "the electronic and static permittivities, Born charges and optical vibrations at Γ", "method": {"name": "the dielectric response, starting from the crystal as relaxed in r²SCAN+rVV10", "program": "our DFT code", "run_in": "r²SCAN+rVV10", "as_run": ["Our DFT code calculated the response to a field by perturbation theory in r²SCAN, and the vibrations at Γ from displacements in r²SCAN+rVV10, for the relaxed crystal."], "by_quantity": ["birefringence: r²SCAN, of the electrons alone, at long wavelengths; in size", "electronic permittivity: r²SCAN", "refractive index: r²SCAN, of the electrons alone, at long wavelengths"], "in_general": "Perturbation theory gives the electronic permittivity and, except in most magnets, the Born charges. Where it can't take the ground state's functional, another stands in. Harmonic vibrations give the ions' part. Against measurements, r²SCAN's electronic permittivity was typically 5% off (HSE06's 2%), at worst 31% high or 66% low, and the top frequency 3%. Across 120 crystals, r²SCAN's static permittivity was typically 4% off below 20, and 21% above. Our DFT code gives the electrons' response and force constants. A repeat uses VASP. Our own scripts take slopes where runs give only forces or Berry phases, impose symmetry and sum rules, find the modes, and apply Gonze and Lee's formulas."}, "notes": ["Our DFT code calculated the response to a field by perturbation theory in r²SCAN, and the vibrations at Γ from displacements in r²SCAN+rVV10, for the relaxed crystal."], "caution": "Some of these results are doubtful; see the notes after them.", "structure": {"cell": {"a": 8.404, "b": 5.366, "c": 6.922}, "sites": [["Pb", "4c", 0.1867, 0.25, 0.1669], ["S", "4c", 0.0656, 0.25, 0.6838], ["O", "4c", 0.1987, 0.25, 0.5434], ["O", "4c", 0.4094, 0.25, 0.91], ["O", "8d", 0.081, 0.0247, 0.8094]], "relaxed_in": "r²SCAN+rVV10", "starting_structure": "a measured one from the Crystallography Open Database"}, "values": {"electronic_permittivity": "3.57 (in r²SCAN)", "static_permittivity": null, "refractive_index": "1.891 (in r²SCAN)", "birefringence": "0.018 (in r²SCAN)", "lowest_optical_vibration_at_Γ_in_cm⁻¹": 8, "highest_vibration_at_Γ_without_the_longitudinal_shift_in_cm⁻¹": 1212, "highest_vibration_at_Γ_with_the_longitudinal_shift_in_cm⁻¹": 1226}, "notes_on_the_results": {"notes": ["Electronic permittivity ε∞, with the ions held: 3.62 along a, 3.55 along b and 3.56 along c, with a mean of 3.57. Well below the gap and above the vibrations, the mean gives a refractive index of 1.891, and the birefringence is 0.018.", "Born charges in e, as means over directions: Pb +3.54 (principal values +3.24, +3.42 and +3.96), S +3.86, O1 −1.80 (principal values −2.74, −1.44 and −1.23), O2 −1.68 (principal values −2.89, −1.15 and −1.02), O3 −1.96 (principal values −2.70, −1.69 and −1.48).", "The static permittivity is too unsure to count as a result. It rests on a polar vibration so soft, at 37 cm⁻¹, that a small error in the forces would change it by more than a fifth. As calculated, the static permittivity would be 29.8 along a, 62.9 along b and 25.5 along c, with a mean of 39.4. The polar vibrations' mean frequency, weighted by what each adds and taken over inverse squares, is only roughly 47 cm⁻¹.", "Optical vibrations at Γ, without the longitudinal shift, run from 8 to 1212 cm⁻¹, and number 69. The lowest one's kinetic energy is 84% Pb and 16% O, and the highest one's 56% O and 44% S. With the field that a long polar wave brings, the highest frequency in any direction is 1226 cm⁻¹."], "on_the_method": {"caveats": ["The static permittivity is too unsure to count as a result. It rests on a polar vibration so soft, at 37 cm⁻¹, that a small error in the forces would change it by more than a fifth."]}}, "run_times": {"this_calculation": ["Our DFT code, r²SCAN+rVV10 finite-difference Γ-point phonons with their ground state (24 atoms, 36 k-points): 7.9 min on 16 vCPUs (Intel Xeon).", "Our DFT code, r²SCAN DFPT permittivity and Born charges with their ground state (24 atoms, 36 k-points, 144-point k-mesh for the field's response in a reduced basis): 2.0 min on 16 vCPUs (AMD EPYC).", "Together these used 2.6 vCPU-hours."]}}